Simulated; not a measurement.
{"formula": "Ag2CdSnS4", "space_group": "Pmn2_1", "property": "band gap", "method": {"name": "HSE06, without phonons or spin–orbit coupling, but for the values that name the coupling", "program": "dft", "known_error": "In our tests on 80 compounds of Cu or Ag, HSE06 missed the measured gap by 0.35 eV on average, and was usually too narrow."}, "notes": ["The change that spin–orbit coupling makes to the gap is from HSE06 made self-consistent with it."], "values": {"band_gap_eV": 1.41, "gap_type": "direct", "valence_top_at": "Γ", "conduction_bottom_at": "Γ", "least_direct_gap_eV": 1.41, "band_gap_with_spin_orbit_eV": 1.41, "least_direct_gap_with_spin_orbit_eV": 1.41}, "structure": {"cell": {"a": 7.993, "b": 7.169, "c": 6.752}, "sites": [["Ag", "4b", 0.2461, 0.1727, 0], ["Cd", "2a", 0, 0.3463, 0.4821], ["Sn", "2a", 0, 0.6691, 0.9857], ["S", "2a", 0, 0.3555, 0.8596], ["S", "2a", 0, 0.6725, 0.3424], ["S", "4b", 0.2433, 0.838, 0.8715]], "relaxed_in": "r²SCAN+rVV10", "starting_structure": "a calculated one from the Open Quantum Materials Database"}, "ground_state": {"method": "r²SCAN+rVV10", "program": "dft", "energy_above_hull_meV_per_atom": 8, "band_gap_eV": 0.71, "band_gap_with_spin_orbit_eV": 0.71, "magnetic_order": "none"}, "run_times": {"this_property": ["HSE06 single point with band energies (16 atoms, 54 k-points, bands at 4 k-points): 73 s on 16 vCPUs (AMD EPYC).", "HSE06 single point (16 atoms, 3×3×3 k-mesh): 19 s on 16 vCPUs (AMD EPYC).", "HSE06+SOC single point (16 atoms, 3×3×3 k-mesh): 1.8 min on 32 vCPUs (AMD EPYC).", "Together these used 83 vCPU-minutes."]}}